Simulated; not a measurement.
{"formula": "Tl2Sc2TeS6", "space_group": "C2/m", "property": "spin–orbit splittings at the band edges", "method": {"name": "r²SCAN with spin–orbit coupling", "program": "dft", "known_error": "In our tests on 11 semiconductors with no atom heavier than tellurium, r²SCAN's split-off energies were typically 5% under the measured ones (in Carrier and Wei, arXiv:cond-mat/0403409), while its gaps are usually too narrow, and its spin splittings have had only one test against measurement (Sakano et al., arXiv:1205.3005)."}, "notes": ["The bands, and so the gap, were made self-consistent with spin–orbit coupling, with no atom moved.", "The crystal has an inversion, which with time reversal keeps every level twofold, so no band's spins are split.", "Coordinates of k are in the reciprocal axes of the conventional cell.", "The remaining notes are on the crystal's structure and ground state.", "The gap in r²SCAN+rVV10 is typically 20 to 30% too narrow, by our tests.", "With spin–orbit coupling a gap in r²SCAN+rVV10 is usually too narrow, so it needn't be nearer the real one than the gap without."], "structure": {"cell": {"a": 6.553, "b": 11.343, "c": 7.774, "beta": 106.49}, "sites": [["Tl", "4g", 0, 0.1669, 0], ["Sc", "4h", 0, 0.3323, 0.5], ["Te", "2c", 0, 0, 0.5], ["S", "4i", 0.2757, 0, 0.3079], ["S", "8j", 0.2352, 0.1687, 0.6926]], "relaxed_in": "r²SCAN+rVV10", "starting_structure": "a calculated one from the Alexandria database"}, "values": {"r²SCAN_gap_without_the_coupling_eV": 1.52, "r²SCAN_gap_with_the_coupling_eV": 1.36, "valence_top_at": "near k = (0.14, 0, −0.47)", "conduction_bottom_at": "zone-boundary point k = (0.5, 0.5, −0.5)", "valence_spin_splitting_meV": 0, "valence_spin_splitting_coefficient_α_eV_Å": 0, "conduction_spin_splitting_meV": 0, "conduction_spin_splitting_coefficient_α_eV_Å": 0}, "ground_state": {"method": "r²SCAN+rVV10", "program": "dft", "energy_above_hull_meV_per_atom": 19, "magnetic_order": "none"}, "notes_on_the_results": {"notes": ["Without the coupling, neither edge is a threefold level that lies clear of the other bands, so no split-off energy is given."]}, "run_times": {"this_property": ["r²SCAN single point, 2 runs (11 atoms): 12 s (32 k-points) and 28 s (180 k-points) on 4 vCPUs (Intel Xeon).", "r²SCAN single point with band energies (11 atoms, 32 k-points, bands at 84 k-points): 5 s on 16 vCPUs (AMD EPYC).", "r²SCAN single point with band energies, 3 runs (11 atoms, 32 k-points): from 14 s (bands at 15 k-points) to 34 s (bands at 48 k-points) on 4 vCPUs (Intel Xeon), summing to 65 s.", "r²SCAN+SOC single point with band energies (11 atoms, 32 k-points, with a search for the band edges over many further k-points): 12 s on 16 vCPUs (AMD EPYC).", "Together these used 12 vCPU-minutes."]}}